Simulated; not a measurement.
{"formula": "Mg3CrHf2N6", "space_group": "C2/m", "property": "band gap", "method": {"name": "HSE06, without phonons or spin–orbit coupling", "program": "dft", "known_error": "In our tests on 44 magnetic insulators of 3d metals, HSE06 missed the measured gap, mostly an edge of absorption, by 0.7 eV on average, and was usually too wide."}, "notes": ["HSE06 can open a false gap in a magnetic chalcogenide, pnictide or intermetallic compound of V, Cr, Fe, Co or Ni that is really a metal, or make a real gap far too wide: in one of our tests three times the measured one.", "The remaining notes are on the crystal's structure and ground state.", "r²SCAN can give a metal moments that are too large, or that the real one lacks, and can choose the wrong order."], "caution": "The crystal's structure or ground state is in some doubt; see the notes after the results.", "structure": {"cell": {"a": 13.533, "b": 3.12, "c": 6.197, "beta": 103.72}, "sites": [["Mg", "2a", 0, 0, 0], ["Mg", "4i", 0.3376, 0, 0.6679], ["Cr", "2c", 0, 0, 0.5], ["Hf", "4i", 0.3369, 0, 0.1768], ["N", "4i", 0.1595, 0, 0.5822], ["N", "4i", 0.1676, 0, 0.0769], ["N", "4i", 0.4987, 0, 0.2715]], "relaxed_in": "r²SCAN", "starting_structure": "a calculated one from the Alexandria database"}, "values": {"band_gap_eV": 0.49, "gap_type": "direct", "valence_top_at": "Γ", "conduction_bottom_at": "Γ", "least_direct_gap_eV": 0.49}, "ground_state": {"method": "r²SCAN", "program": "dft", "energy_above_hull_meV_per_atom": 62, "band_gap_eV": 0.0, "band_gap_with_spin_orbit_eV": 0.0, "magnetic_order": "ferromagnetic", "kind_of_order_is_decided_in_this_method": false}, "notes_on_the_results": {"notes": ["Both edges belong to the majority spin.", "The remaining notes are on the crystal's structure and ground state.", "The magnetic order is undecided, since the lowest states are too close to rank with confidence.", "The ground state's Fermi level lies about 0.4 eV below a gap of about 0.9 eV, with 1 hole between them for every 12 atoms.", "Without a U, r²SCAN may turn an insulating nitride with moments into a metal: in our tests HSE06 opened a gap of over 0.3 eV in 12 of 40 such metals."]}, "run_times": {"this_property": ["HSE06 single point with band energies, 3 runs (12 atoms, 135 k-points, spin-polarised): from 61 s to 1.8 min (both of those: bands at 10 k-points) on 16 vCPUs, summing to 3.9 min.", "PBEsol+U single point, 6 runs (12 atoms, 30 k-points, spin-polarised): 8 to 17 s each on 4 vCPUs (Intel Xeon), summing to 71 s.", "PBEsol+U search for the lowest filling of the orbitals (12 atoms, 30 k-points, spin-polarised, light settings): 8 s on 4 vCPUs (Intel Xeon).", "Together these used 68 vCPU-minutes."]}}